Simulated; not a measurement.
{"formula": "Ba2Sr6In", "space_group": "Pm", "property": "magnetic moments under pressure", "method": {"name": "r²SCAN, from cells of slightly less and more volume with the shape and atoms relaxed, at 0 K", "program": "dft", "known_error": "In our tests of r²SCAN on three strongly magnetic metals, the net moment's fall with pressure was within 12% of the measured one in two of them, but three times too small in YFe₂, and in 29 crystals whose d ln m/d ln V was 1 or more, another meta-GGA found no magnetic order in half, and typically differed by a factor of two in the rest."}, "caution": "The crystal's structure or ground state is in some doubt; see the notes after the results.", "values": {"log_moment_slope_with_log_volume": 0.04, "hydrostatic_bulk_modulus_GPa": 11.3}, "structure": {"cell": {"a": 10.848, "b": 4.401, "c": 10.854, "beta": 106.43}, "sites": [["Ba", "1a", 0, 0, 0], ["Ba", "1a", 0.2538, 0, 0.7469], ["Sr", "1a", 0.4148, 0, 0.1674], ["Sr", "1a", 0.5477, 0, 0.5723], ["Sr", "1a", 0.8225, 0, 0.2896], ["Sr", "1b", 0.1913, 0.5, 0.3781], ["Sr", "1b", 0.6293, 0.5, 0.943], ["Sr", "1b", 0.8899, 0.5, 0.6296], ["In", "1b", 0.6166, 0.5, 0.3633]], "relaxed_in": "r²SCAN", "starting_structure": "a calculated one from the Alexandria database"}, "ground_state": {"method": "r²SCAN", "program": "dft", "energy_above_hull_meV_per_atom": 45, "magnetic_order": "antiferromagnetic"}, "notes_on_the_results": {"notes": ["With 2% less and more volume (steps of 0.02 in ln V), and the shape and atoms relaxed, in the same magnetic order, the pressure changes by +0.23 and −0.22 GPa, which is a bulk modulus of 11.3 GPa. Each 1% of volume changes a by 0.37%, b by 0.30% and c by 0.36%, and the angles too.", "The integral of the spin density's size, which is 0.50 μB per atom, changes by −0.16% when squeezed and by −0.01% when stretched, so d ln m/d ln V is 0.04.", "The remaining notes are on the crystal's structure and ground state.", "The crystal's relaxation began in space group Amm2 with 9 atoms in the primitive cell, and didn't keep that symmetry.", "DFT often gives a metal weak moments that the real one lacks, so this one's may not be real."]}, "run_times": {"this_property": ["r²SCAN relaxation in a fixed cell, 9 runs (18 atoms, 96 k-points, spin-polarised): from 5.3 min (3 steps) to 16 min (4 steps) on 16 vCPUs (Intel Xeon), summing to 97 min."]}}